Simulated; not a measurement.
{"material": "an amorphous solid of 20.0% As, 80.0% Se by atoms", "nominal_atomic_percent": {"As": 20.0, "Se": 80.0}, "how_its_cells_were_made": "A learned potential (a NEP) cooled 6 melts of about 100 atoms (starting temperature 1200 K) at 0.7 K/ps, under 0.3 GPa, and another, PET-MAD, annealed them. VASP, in r²SCAN+rVV10 without spin, then relaxed each glass's atoms and volume at 0 K. The melts were cooled under a load, which was chosen to bring six trial glasses near their measured densities. So fast a quench leaves more disorder than a real glass has, and the composition may really crystallise or unmix.", "cell": "Number 2 of 6. One cell's values scatter about the glass's.", "atoms_in_the_cell": {"As": 20, "Se": 80}, "structure": {"method": "A learned potential's quench, last relaxed in r²SCAN+rVV10 by our DFT code.", "cubic_cell_side_angstrom": 14.49, "positions_angstrom": {"As": [[12.37, 0.09, 14.3], [12.45, 5.98, 0.2], [3.96, 0.71, 10.94], [1.86, 13.03, 2.81], [11.77, 6.85, 3.53], [10.13, 10.87, 7.13], [8.78, 8.39, 9.6], [11.25, 3.61, 9.51], [3.67, 3.94, 3.29], [9.43, 11.66, 11.14], [6.91, 2.31, 11.95], [7.83, 5.08, 4.48], [4.56, 6.26, 14.16], [1.92, 12.15, 10.64], [12.92, 0.38, 11.09], [9.98, 10.34, 0.02], [11.2, 6.63, 7.45], [0.59, 9.28, 6.39], [6.4, 3.81, 1.01], [8.35, 11.93, 2.6]], "Se": [[7.98, 3.36, 2.81], [11.23, 4.65, 5.96], [10.97, 0.73, 12.42], [14.31, 12.58, 1.49], [3.36, 0.76, 5.73], [0.63, 6.72, 11.27], [5.0, 5.03, 8.81], [4.29, 11.97, 11.29], [5.45, 7.95, 10.9], [2.15, 4.06, 1.4], [14.01, 8.97, 13.82], [8.85, 0.33, 9.19], [4.86, 11.77, 3.87], [11.3, 11.3, 12.52], [9.49, 7.69, 11.8], [3.13, 11.02, 2.45], [14.35, 0.75, 13.06], [1.81, 0.05, 10.11], [10.51, 13.16, 9.4], [13.03, 5.16, 2.43], [0.23, 9.28, 3.05], [7.76, 2.27, 14.21], [9.34, 12.64, 0.48], [3.84, 12.3, 7.84], [13.35, 2.52, 9.97], [8.27, 9.13, 13.22], [3.73, 6.68, 9.81], [7.06, 13.56, 10.1], [12.55, 5.62, 9.18], [8.98, 6.32, 8.32], [7.85, 9.79, 1.79], [13.66, 11.41, 8.59], [2.89, 13.87, 14.07], [4.6, 8.39, 13.01], [9.96, 9.05, 5.43], [13.21, 7.97, 11.82], [9.78, 6.96, 2.01], [4.25, 12.01, 13.66], [10.18, 5.26, 0.44], [8.04, 4.22, 10.9], [14.34, 1.73, 6.35], [9.09, 3.74, 6.04], [3.03, 8.98, 6.27], [14.49, 9.16, 8.69], [10.82, 9.54, 9.04], [5.12, 3.96, 11.86], [3.63, 7.43, 1.64], [10.25, 4.18, 11.66], [0.97, 12.38, 4.99], [0.86, 5.29, 13.12], [3.03, 2.82, 11.61], [1.51, 9.97, 13.24], [13.31, 4.16, 13.35], [1.33, 14.2, 6.47], [6.09, 12.42, 6.95], [7.93, 13.23, 12.29], [6.51, 8.81, 6.92], [1.12, 7.27, 3.82], [3.54, 10.05, 8.28], [7.0, 10.73, 8.24], [12.17, 14.18, 4.11], [12.48, 11.4, 6.57], [5.84, 4.07, 5.5], [10.82, 1.08, 2.8], [5.13, 1.22, 8.84], [4.73, 6.18, 3.27], [12.49, 8.79, 2.24], [0.8, 12.21, 12.77], [4.78, 5.9, 6.53], [2.07, 4.39, 5.12], [12.51, 12.16, 2.95], [14.45, 7.03, 5.92], [12.31, 2.03, 1.26], [7.66, 9.27, 4.91], [4.3, 1.1, 0.66], [6.88, 6.04, 0.19], [6.2, 13.17, 2.56], [0.3, 2.93, 4.46], [2.26, 1.73, 1.68], [3.57, 2.33, 7.45]]}}, "density": {"method": "The volume that VASP's r²SCAN+rVV10 gave after the learned potential's quench.", "known_error": "It was about 4% under the measured density in 32 chalcogenide glasses and films.", "g_per_cm3": 4.27}, "thermal_conductivity": {"method": "Calculated by the harmonic theory of Allen and Feldman, in r²SCAN+rVV10 without spin, by our plane-wave PAW DFT code. That relaxed the cell's atoms again at its volume, to 0.003 eV/Å, and found its force constants by perturbation theory, at 300 eV and Γ. They were interpolated to 4×4×4 wavevectors, with the long-ranged forces of the Born charges. A mode's diffusivity sums its couplings to the others by the heat flux, and we gave that sum's delta function a Gaussian's standard deviation of 0.36 meV, which is four spacings of the lower half of the modes. The modes have Bose–Einstein statistics, and the structure is frozen at every temperature. Anharmonicity, the long free paths of sound waves, any electrons' heat and a film's interfaces are left out.", "known_error": "It usually reads low, and it failed its check on changes. For about 35 chalcogenide glasses and films at room temperature, it gave a median of about 0.75 of the measured value, and 0.6 to 1.15 for eight in ten. Most bulk selenides read about 0.7, as did Ge₂Sb₂Te₅, the best-measured film, while one laboratory's films and two Te-rich glasses mostly read high. It followed the changes among bulk Ge–Ga–Se glasses, but among like tellurides it did worse than assuming none. Other temperatures are unchecked, and many such glasses soften or crystallise below 600 K.", "at_300_k_w_per_m_k": 0.132, "along_x_y_and_z_at_300_k_w_per_m_k": [0.111, 0.12, 0.165], "by_temperature_w_per_m_k": {"100 K": 0.121, "150 K": 0.127, "200 K": 0.13, "250 K": 0.132, "300 K": 0.132, "400 K": 0.133, "500 K": 0.134, "600 K": 0.134}}, "dielectric_response": {"method": "Perturbation theory in r²SCAN+rVV10 by our DFT code, on one shifted k-point, with the ions' part from the harmonic modes at Γ. One soft mode can dominate that part in a cell.", "known_error": "These weren't checked against measurements, and defect levels in a quenched cell's gap can inflate them. In 99 chalcogenide cells the electronic constant was a median 6% above that of a method in VASP, and the static one 9%.", "electronic_dielectric_constant": 8.02, "static_dielectric_constant": 11.9, "mean_born_charges_e": {"As": 1.73, "Se": -0.43}}, "run_times": ["r²SCAN+rVV10 relaxation, perturbation theory with a field and Allen–Feldman sums in our DFT code (100 atoms): 1,296 s on 16 vCPUs (AMD EPYC)."]}